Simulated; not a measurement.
{"formula": "C21H14BrClN2", "space_group": "P-1", "property": "band gap", "method": {"name": "HSE06, without phonons or spin–orbit coupling, but for the values that name the coupling", "program": "dft", "known_error": "In our tests on crystals of molecules or rare-gas atoms, HSE06's gap was 2 to 4.6 eV narrower than our G₀W₀'s and 3.8 narrower than one measured band gap, though 0.3 above one edge of absorption."}, "notes": ["HSE06's band edges were sought on its k-mesh, at points where the ground state's bands lie at or near their edges, and where its own levels pointed to a narrower gap. So a place that symmetry doesn't fix is usually taken from those bands, and is only rough.", "Coordinates of k are in the reciprocal axes of the conventional cell."], "values": {"band_gap_eV": 4.02, "gap_type": "indirect", "valence_top_at": "zone-boundary point k = (0, 0.5, 0)", "conduction_bottom_at": "near k = (0.4, −0.3, 0.47)", "least_direct_gap_eV": 4.09, "least_direct_gap_at": "near k = (−0.3, 0.33, 0.43)", "band_gap_with_spin_orbit_eV": 4.02}, "structure": {"cell": {"a": 5.809, "b": 8.802, "c": 16.182, "alpha": 85.43, "beta": 85.9, "gamma": 87.03}, "sites": [["C", "2i", 0.0049, 0.2645, 0.3325], ["C", "2i", 0.026, 0.6347, 0.2248], ["C", "2i", 0.0442, 0.0752, 0.851], ["C", "2i", 0.0648, 0.6368, 0.7327], ["C", "2i", 0.1664, 0.8447, 0.1353], ["C", "2i", 0.1757, 0.3395, 0.3689], ["C", "2i", 0.1865, 0.2877, 0.762], ["C", "2i", 0.19, 0.6022, 0.8778], ["C", "2i", 0.2029, 0.6991, 0.1734], ["C", "2i", 0.2205, 0.142, 0.8], ["C", "2i", 0.2253, 0.6608, 0.7952], ["C", "2i", 0.2276, 0.1691, 0.4968], ["C", "2i", 0.3092, 0.2844, 0.4392], ["C", "2i", 0.3352, 0.6365, 0.9375], ["C", "2i", 0.3536, 0.1161, 0.5635], ["C", "2i", 0.352, 0.7053, 0.4825], ["C", "2i", 0.413, 0.7529, 0.7735], ["C", "2i", 0.4392, 0.2132, 0.1676], ["C", "2i", 0.4362, 0.8213, 0.4272], ["C", "2i", 0.4813, 0.2709, 0.0858], ["C", "2i", 0.4795, 0.6538, 0.5493], ["H", "2i", 0.0509, 0.8496, 0.6519], ["H", "2i", 0.0446, 0.5322, 0.8965], ["H", "2i", 0.0719, 0.9614, 0.8807], ["H", "2i", 0.0626, 0.1214, 0.4896], ["H", "2i", 0.1906, 0.6555, 0.4728], ["H", "2i", 0.3028, 0.8957, 0.0947], ["H", "2i", 0.3031, 0.5937, 1.0017], ["H", "2i", 0.322, 0.3402, 0.7215], ["H", "2i", 0.2911, 0.0265, 0.6079], ["H", "2i", 0.2942, 0.1422, 0.1853], ["H", "2i", 0.3671, 0.636, 0.1644], ["H", "2i", 0.3851, 0.0808, 0.7896], ["H", "2i", 0.4154, 0.564, 0.5932], ["H", "2i", 0.4448, 0.7981, 0.7097], ["N", "2i", 0.0638, 0.4891, 0.2677], ["N", "2i", 0.2101, 0.4768, 0.3294], ["Br", "2i", 0.2896, 0.2184, 0.0029], ["Cl", "2i", 0.2735, 0.8916, 0.3454]], "relaxed_in": "r²SCAN+rVV10", "starting_structure": "a measured one from the Crystallography Open Database"}, "ground_state": {"method": "r²SCAN+rVV10", "program": "dft", "energy_above_hull_meV_per_atom": 283, "band_gap_eV": 3.3, "magnetic_order": "none"}, "notes_on_the_results": {"notes": ["Spin–orbit coupling doesn't change the gap in r²SCAN on this structure, and so is taken not to change HSE06's.", "The remaining notes are on the crystal's structure and ground state.", "Its volume ends 7% smaller than in the measured structure from which it began. The calculation leaves out thermal and zero-point expansion."]}, "run_times": {"this_property": ["HSE06 single point with band energies (78 atoms, 8 k-points, bands at 7 k-points): 69 s on 32 vCPUs (Intel Xeon).", "r²SCAN single point, 2 runs (78 atoms): 12 s (12 k-points) and 40 s (56 k-points) on 16 vCPUs (Intel Xeon).", "r²SCAN single point with band energies, 3 runs (78 atoms, 12 k-points): from 26 s (bands at 30 k-points) to 74 s (bands at 59 k-points) on 16 vCPUs (Intel Xeon), summing to 2.3 min.", "r²SCAN+SOC single point with band energies (78 atoms, 12 k-points, with a search for the band edges over many further k-points): 37 s on 16 vCPUs (Intel Xeon).", "Together these used 98 vCPU-minutes.", "Of these, the runs added for a study of the band edges with spin–orbit coupling (methods run: r²SCAN, r²SCAN+SOC) used 61 vCPU-minutes.", "A calculation may also rest on runs that weren't added for it."]}}